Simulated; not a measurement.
{"formula": "Ba4TiIrO8", "space_group": "Cmmm", "property": "magnetic ground state among collinear orders", "method": {"name": "r²SCAN", "program": "The DFT code, and the DFT code for spin–orbit coupling, in r²SCAN's locally collinear form", "known_error": "On insulators without a U in our tests, it told rightly whether a magnet has a net moment or is an antiferromagnet in 124 of 135, missed measured ordered moments by 0.4 μB on average, and gave an order to 9 of 22 that really have none. Its competing phases and elements may have used one too. Put on one zero, their energies agreed within 0.13 meV per atom in nine of ten, but about one magnetic run in fifty ended in another state."}, "notes": ["The moments are spins alone, and a site's is that within a sphere whose radius is about 0.4 of its atom's shortest bond. That holds only a third to three quarters of a 4d or 5d ion's spin.", "A label such as O2 counts that element's sites, in the structure's order.", "The values with spin–orbit coupling rest on a further run, with no atom moved and the spins started along c. All the others leave it out.", "The ground state's two gaps alone don't show whether spin–orbit coupling has inverted the bands.", "The magnetic orders were compared without spin–orbit coupling, which is strong on Ir, and can change which is lowest."], "caution": "Some of these results are doubtful; see the notes after them.", "values": {"magnetic_order": "antiferromagnetic", "kind_of_order_is_decided_in_this_method": true, "net_moment_μB_per_formula_unit": 0.0, "site_moments_μB": {"Ir": [0.45, -0.45], "O2": [0.1, -0.1]}, "with_spin_orbit": {"sizes_of_spin_moments_μB": {"Ir": 0.06}}, "without_it_on_the_same_k_points": {"sizes_of_spin_moments_μB": {"Ir": 0.45}}, "list_of_orders": [{"order": "the ground state's order (spins opposed in all of the Ir–Ir pairs at 5.66 Å, all at 5.71 Å and half at 7.23 Å)", "energy_meV_per_magnetic_atom": -1.2}, {"order": "spins opposed in none of the Ir–Ir pairs at 5.66 Å, all at 5.71 Å and half at 7.23 Å", "energy_meV_per_magnetic_atom": -0.7}, {"order": "spins opposed in all of the Ir–Ir pairs at 5.66 Å, none at 5.71 Å and all at 7.23 Å", "energy_meV_per_magnetic_atom": -0.4}, {"order": "spins opposed in all of the Ir–Ir pairs at 5.66 Å, none at 5.71 Å and none at 7.23 Å", "energy_meV_per_magnetic_atom": -0.2}, {"order": "parallel spins", "energy_meV_per_magnetic_atom": 0}]}, "structure": {"cell": {"a": 5.714, "b": 13.293, "c": 5.664}, "sites": [["Ba", "4i", 0, 0.3566, 0], ["Ba", "4j", 0, 0.1442, 0.5], ["Ti", "2a", 0, 0, 0], ["Ir", "2c", 0.5, 0, 0.5], ["O", "4i", 0, 0.1489, 0], ["O", "4j", 0, 0.3478, 0.5], ["O", "8o", 0.2451, 0, 0.2493]], "relaxed_in": "r²SCAN", "starting_structure": "a calculated one, made by putting other elements into a structure from the Materials Project or the Crystallography Open Database and relaxing it with the learned potential PET-OMat"}, "ground_state": {"method": "r²SCAN", "program": "The DFT code, and the DFT code for spin–orbit coupling, in r²SCAN's locally collinear form", "energy_above_hull_meV_per_atom": 0}, "notes_on_the_results": {"notes": ["By their coarse meshes of k-points, the list's energies can be several meV off.", "Spins are opposed in all of the Ir–Ir pairs at 5.66 Å and in all at 5.71 Å. The spins form alternating (111) layers, 3.9 Å apart.", "This is the lowest state found from nine collinear starts. The list's distances and energies, per Ir, are from rougher runs with fewer k-points, on the structure relaxed from parallel spins. With the full k-points, and relaxed only where that promised a gain, this state lies 1.2 meV per Ir below parallel spins. Relaxing this order promised next to no gain, so its structure is the one to which the parallel start relaxed. The list leaves out further states, from −0.1 up.", "Without a U, the gap in r²SCAN of a compound with moments on an open d shell can be several times too narrow.", "The two runs' gaps are 0.37 eV with the coupling and 0.22 eV without it. The gap with the coupling is given as it stands, so its difference from the ground state's own gap includes the change of PAW data.", "With spin–orbit coupling, Ir's spin density can point many ways within each atom, and r²SCAN has no unique form for that. The run with it takes the locally collinear form, which follows the spin's direction at each point. The gap and Ir's spin can depend strongly on that choice, and on the code. The projected form, which is the DFT code's default and takes only the spin along one axis, tends to give narrower gaps, and the multicollinear form wider ones. None is known to be the most accurate.", "The integral of the spin density's size, whatever its direction, is 1.04 μB per formula unit with the coupling and 1.08 without it."]}}